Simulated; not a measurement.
{"formula": "Sc3CrO6", "space_group": "R-3", "property": "orbital make-up of the electronic states", "method": {"name": "r²SCAN+U (U = 1 eV on Cr), with Löwdin's projections of the states", "program": "our DFT code", "known_error": "In our tests on eleven compounds of Cr to Ni, VASP's U, which acts on other orbitals than our DFT code's, gave the d states 1 to 9 points more of the valence edge, in one made the lowest empty state another band's, and moved the d states' centre up by up to 0.4 eV and the anion's p down by up to 0.6 in the five where those were compared, while another choice of orbitals often changes a share by 10 to 60% of itself."}, "notes": ["Our DFT code projects the states on free atoms' orbitals, made orthogonal by Löwdin's method, and our own script averages over energy, so counts and shares are approximate.", "A shell's centre is the mean energy of the middle 80% of its filled states, over all its element's atoms, and its marks are the means around their 10% and 90% points. Its count includes its share of the bonds, so a formally empty shell has one too.", "What a shell has below the lowest energy that is counted, as in the 2s bands of N, O and F, is left out, so its count can be short.", "Energies are from the valence-band top, and states are counted down to −12 eV. A shell may have gaps between its marks, so its centre is a mean and needn't be a level. Weight in a distant band can pull a mark far out, and the centre too.", "The U lowers the filled states of the shell that it acts on and raises the empty ones, so these figures depend on its size.", "The shares of the highest filled and the lowest empty state are means over any states that are degenerate with them. Those within 0.3 eV can differ, since a flatter band nearby can outweigh that state.", "The rest of the states lies in shells that aren't named, such as most elements' outer s, or in no orbital, as between the atoms. Most metals' empty p shells aren't projected on, so their neighbours' counts and shares take in part of that weight.", "The d shell of Sc is wide enough to take in part of the neighbours' states, so its weight in the filled states can be too high.", "The remaining notes are on the crystal's structure and ground state.", "In our tests on oxides, the gap in r²SCAN with a U missed measured ones by 0.5 eV on average, and was about as often too wide as too narrow.", "r²SCAN+U can choose the wrong magnetic order, or give one to a crystal that really has none."], "caution": "The crystal's structure or ground state is in some doubt; see the notes after the results.", "structure": {"cell": {"a": 8.773, "c": 10.225}, "sites": [["Sc", "18f", 0.0426, 0.2673, 0.2051], ["Cr", "3a", 0, 0, 0], ["Cr", "3b", 0, 0, 0.5], ["O", "18f", 0.0247, 0.2087, 0.4009], ["O", "18f", 0.0274, 0.1867, 0.8784]], "relaxed_in": "r²SCAN+U (U = 1 eV on Cr)", "starting_structure": "a calculated one from the Alexandria database"}, "values": {"filled_shells": {"Sc 3d": {"electrons_per_atom": 1.2, "centre_eV": -3.59, "lower_mark_eV": -5.0, "upper_mark_eV": -2.0}, "Cr 3d": {"electrons_per_atom": 4.1, "centre_eV": -2.16, "lower_mark_eV": -4.9, "upper_mark_eV": -0.2}, "O 2p": {"electrons_per_atom": 5.0, "centre_eV": -3.19, "lower_mark_eV": -4.8, "upper_mark_eV": -1.7}}, "shares_within_0.3_eV_of_the_valence_band_top_percent": {"Cr 3d": 63, "O 2p": 30, "Sc 3d": 3, "the rest": 3}, "shares_within_0.3_eV_of_the_conduction_band_bottom_percent": {"Cr 3d": 51, "Sc 3d": 30, "O 2p": 12, "the rest": 8}, "shares_of_the_highest_filled_state_percent": {"Cr 3d": 61, "O 2p": 33, "Sc 3d": 3, "the rest": 2}, "shares_of_the_lowest_empty_state_percent": {"Cr 3d": 51, "Sc 3d": 32, "O 2p": 9, "the rest": 8}, "other_spins_edge_below_the_valence_band_top_eV": 1.34, "other_spins_edge_above_the_conduction_band_bottom_eV": 0.25, "top_and_bottom_have_opposite_spins": false}, "ground_state": {"method": "r²SCAN+U", "program": "our DFT code", "energy_above_hull_meV_per_atom": 0, "magnetic_order": "ferromagnetic", "kind_of_order_is_decided_in_this_method": false}, "notes_on_the_results": {"notes": ["The remaining notes are on the crystal's structure and ground state.", "The magnetic order is undecided, since the lowest states are too close to rank with confidence.", "The gap depends on the order: in r²SCAN+U and on the same k-points, another state, with opposed spins and no net moment, has a gap that is 0.24 eV wider."]}, "run_times": {"this_property": ["Our DFT code, r²SCAN+U single point with density of states (20 atoms, 4×4×4 k-mesh, 9×9×9 k-mesh for the density of states, spin-polarised): 32 s on 16 vCPUs (AMD EPYC)."]}}